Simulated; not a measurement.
{"formula": "Hf2ZrNi2AuZn3", "space_group": "Amm2", "property": "plasma frequency and Fermi velocity", "method": {"name": "r²SCAN", "program": "The DFT code and BoltzTraP2 26.3.1", "known_error": "In our tests on 28 metals, its plasma frequencies missed the measured ones by 13% in the median and were mostly too high, most of all in the magnets Fe and FeSn, at 1.7 and 2.6 times the measured."}, "notes": ["BoltzTraP2 interpolated the bands from 240 irreducible k-points. The sums over the Fermi surface are at 300 K, without spin–orbit coupling. The plasma frequency is Drude's, unscreened. All electrons are taken to have one mean free path λ, which isn't calculated. Correlations that make electrons heavier are left out."], "structure": {"cell": {"a": 3.407, "b": 12.16, "c": 6.989}, "sites": [["Hf", "4d", 0, 0.2045, 0], ["Zr", "2a", 0, 0, 0.3866], ["Ni", "4e", 0.5, 0.1677, 0.2951], ["Au", "2a", 0, 0, 0.7967], ["Zn", "2b", 0.5, 0, 0.0741], ["Zn", "4e", 0.5, 0.14, 0.6569]], "relaxed_in": "r²SCAN", "starting_structure": "a calculated one from the Open Quantum Materials Database"}, "values": {"plasma_frequency_eV": 3.56, "rms_fermi_velocity_1e5_m_per_s": 3.73, "resistivity_times_mean_free_path_1e-16_ohm_m2": 15.7, "lowest_plasma_frequency_eV": 2.3, "highest_plasma_frequency_eV": 5.11, "resistivity_times_mean_free_path_along_best_axis_1e-16_ohm_m2": 8.31, "resistivity_times_mean_free_path_along_worst_axis_1e-16_ohm_m2": 32.4}, "ground_state": {"method": "r²SCAN", "program": "dft", "energy_above_hull_meV_per_atom": 10, "magnetic_order": "none"}, "notes_on_the_results": {"notes": ["The plasma frequency is 5.11 eV along a, 2.55 along b and 2.30 along c, with a root mean square of 3.56. On their own k-mesh, these sums have 0.56 states per eV and atom at the Fermi level.", "The resistivity times λ is 8.31 × 10⁻¹⁶ Ω m² along a, 24.9 along b and 32.4 along c, with a harmonic mean of 15.7."]}, "run_times": {"this_property": ["r²SCAN single point with band energies (9 atoms, 288 k-points, bands at 100 k-points): 39 s on 4 vCPUs (AMD EPYC).", "r²SCAN single point with band energies, 2 runs (9 atoms, 288 k-points): 18 s (bands at 240 k-points) and 26 s (bands at 320 k-points) on 16 vCPUs (AMD EPYC).", "BoltzTraP2, band interpolation and Boltzmann transport, 2 runs (9 atoms, 6 bands): 4 s (100 irreducible k-points) and 5 s (240 irreducible k-points) on 4 vCPUs (AMD EPYC).", "Together these used 15 vCPU-minutes."]}}